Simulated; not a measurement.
{"formula": "Mg3Ir4Al", "space_group": "P4/mmm", "property": "plasma frequency and Fermi velocity", "method": {"name": "r²SCAN", "program": "The DFT code and BoltzTraP2 26.3.1", "known_error": "In our tests on 28 metals, its plasma frequencies missed the measured ones by 13% in the median and were mostly too high, most of all in the magnets Fe and FeSn, at 1.7 and 2.6 times the measured."}, "notes": ["BoltzTraP2 interpolated the bands from 1088 irreducible k-points. The sums over the Fermi surface are at 300 K, without spin–orbit coupling. The plasma frequency is Drude's, unscreened. All electrons are taken to have one mean free path λ, which isn't calculated. Correlations that make electrons heavier are left out."], "structure": {"cell": {"a": 3.04, "c": 12.444}, "sites": [["Mg", "1a", 0, 0, 0], ["Mg", "2g", 0, 0, 0.2538], ["Ir", "2h", 0.5, 0.5, 0.1279], ["Ir", "2h", 0.5, 0.5, 0.3846], ["Al", "1b", 0, 0, 0.5]], "relaxed_in": "r²SCAN", "starting_structure": "a calculated one from the Alexandria database"}, "values": {"plasma_frequency_eV": 7.12, "rms_fermi_velocity_1e5_m_per_s": 8.01, "resistivity_times_mean_free_path_1e-16_ohm_m2": 8.64, "lowest_plasma_frequency_eV": 5.7, "highest_plasma_frequency_eV": 7.73, "resistivity_times_mean_free_path_along_best_axis_1e-16_ohm_m2": 7.34, "resistivity_times_mean_free_path_along_worst_axis_1e-16_ohm_m2": 13.4}, "ground_state": {"method": "r²SCAN", "program": "dft", "energy_above_hull_meV_per_atom": 57, "magnetic_order": "none"}, "notes_on_the_results": {"notes": ["The plasma frequency is 7.73 eV in the ab plane and 5.70 along c, with a root mean square of 7.12. On their own k-mesh, these sums have 0.43 states per eV and atom at the Fermi level.", "The resistivity times λ is 7.34 × 10⁻¹⁶ Ω m² in the ab plane and 13.4 along c, with a harmonic mean of 8.64."]}, "run_times": {"this_property": ["r²SCAN single point with band energies, 2 runs (8 atoms, 392 k-points): 9 s (bands at 84 k-points) and 14 s (bands at 180 k-points) on 4 vCPUs (AMD EPYC).", "r²SCAN single point with band energies, 5 runs (8 atoms, 392 k-points): from 10 s (bands at 320 k-points) to 15 s (bands at 1,088 k-points) on 16 vCPUs (AMD EPYC), summing to 58 s.", "BoltzTraP2, band interpolation and Boltzmann transport, 4 runs (8 atoms, 10 bands): from 20 s (180 irreducible k-points) to 28 s (1,088 irreducible k-points) on 4 vCPUs (Intel Xeon), summing to 94 s.", "Together these used 23 vCPU-minutes."]}}